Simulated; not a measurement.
{"formula": "NaLa(SeO3)2", "space_group": "P2_1/c", "property": "refractive index and optical absorption", "method": {"name": "r²SCAN by independent particles, moved to HSE06's gap, without excitons, local fields, phonons or spin–orbit coupling", "program": "dft", "known_error": "In our tests on 54 crystals with direct gaps over 1.2 eV, it missed the refractive index measured below the gap by 3% on average, while Abbe numbers were about a quarter too high, and absorption near the edge was often only half the measured."}, "notes": ["r²SCAN misplaces the f levels of La, so the transitions from or to them are unreliable.", "The remaining notes are on the crystal's structure and ground state.", "The gap in r²SCAN is typically 20 to 30% too narrow, by our tests."], "structure": {"cell": {"a": 6.683, "b": 6.773, "c": 13.619, "beta": 107.32}, "sites": [["Na", "4e", 0.0791, 0.1715, 0.3831], ["La", "4e", 0.4934, 0.6182, 0.836], ["Se", "4e", 0.0336, 0.1657, 0.1389], ["Se", "4e", 0.3765, 0.6476, 0.5688], ["O", "4e", 0.1241, 0.6612, 0.8332], ["O", "4e", 0.135, 0.2092, 0.5568], ["O", "4e", 0.2486, 0.1751, 0.2449], ["O", "4e", 0.3034, 0.7188, 0.1605], ["O", "4e", 0.4553, 0.515, 0.3544], ["O", "4e", 0.4678, 0.1829, 0.464]], "relaxed_in": "r²SCAN", "starting_structure": "a measured one from the Crystallography Open Database"}, "values": {"refractive_index_at_long_wavelengths": 1.86, "electronic_permittivity": 3.48, "refractive_index_at_589_nm": 1.9, "refractive_index_at_589_nm_by_polarisation": {"at 48° from c": 1.88, "along b": 1.88, "at 30° from a": 1.93}, "birefringence_at_long_wavelengths": 0.046, "birefringence_at_589_nm": 0.048, "abbe_number": 37, "onset_of_direct_absorption_at_1_per_μm_eV": 5.34, "onset_above_band_gap_eV": 0.29, "onset_of_direct_absorption_at_10_per_μm_eV": 5.8, "direct_absorption_at_589_nm_per_μm": 0, "efficiency_of_an_ideal_solar_cell_0.5_μm_thick_by_direct_absorption_percent": 0.0}, "ground_state": {"method": "r²SCAN", "program": "dft", "energy_above_hull_meV_per_atom": 0, "magnetic_order": "none"}, "notes_on_the_results": {"notes": ["Every transition is moved up by 0.97 eV, which makes the least direct gap 5.08 eV, as in HSE06. The band gap in HSE06 is 5.05 eV, and without phonons nothing is absorbed between the two.", "The transition across r²SCAN's least direct gap, at Γ, is forbidden or nearly so: its Kane energy 2|p|²/m is under 0.01 eV. The first transition at that point whose mean Kane energy is 1 eV or more lies 0.84 eV higher.", "Some polarisation reaches 1 per μm at 5.27 eV, and at 5.42 eV all of them do, a spread of 0.16 eV. The first polarisation lies at 26° from a and the last at 36° from c, 83° apart.", "Up to 12 eV, the mean ε₂, smoothed by 0.1 eV, has peaks of 3.5 at 7.1 eV, 4.2 at 9.0 eV and 4.3 at 10.4 eV.", "The onsets share the error of HSE06's gap. In our tests on crystals other than halides to which it gave 4 to 6 eV, HSE06 missed 14 measured band gaps by 0.4 eV on average, nearly always too narrow, and 28 edges of absorption by as much, either way."]}, "run_times": {"this_property": ["HSE06 single point with band energies (40 atoms, 12 k-points, bands at 7 k-points): 49 s on 16 vCPUs (AMD EPYC).", "r²SCAN single point with independent-particle optics (40 atoms, 36 k-points, 18-point k-mesh for the optics, 348 bands, k·p interpolation between the k-points): 49 s on 16 vCPUs (AMD EPYC).", "r²SCAN single point with independent-particle optics (40 atoms, 36 k-points, 1 k-point for the optics, 118 empty bands): 35 s on 16 vCPUs (AMD EPYC).", "Together these used 35 vCPU-minutes."]}}